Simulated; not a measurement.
{"formula": "MoO3", "space_group": "Pna2_1", "property": "point defect", "of": {"defect": "Nb on Mo's site"}, "method": {"name": "r²SCAN supercell at one k-point, searched from several starting structures in PBEsol, relaxed in VASP, given its energies by single points in our DFT code, corrected for its size, and set against HSE06's band edges", "program": "VASP 6.6.1 for the supercells' structures, with our DFT code for their energies, our DFT code for the band edges and the permittivity, our DFT code for the search for higher spins, and pydefect 0.10.1 for the correction", "known_error": "Twenty-four acceptors' levels were 0.26 eV from measured ones on average, and mostly too deep; formation energies were 0.5 eV off for Schottky and Frenkel pairs, nearly all in halides, and a like calculation of neutral oxygen vacancies was 0.8 eV off. All those tests but the oxygen vacancies' had VASP's energies for the supercells, and not our DFT code's. For those energies the cells weren't relaxed again in our DFT code, which would usually change the energies only slightly."}, "notes": ["Charges from +3 to −1 were calculated, in a supercell of 64 atoms whose images lie 10.6 Å apart. There, at one mean-value k-point, away from Γ, VASP relaxed 16 defect structures with PBEsol, and then, with r²SCAN, the best at each charge that the defect held. A relaxation stops, often at its first step in the second functional, once it is predicted to gain under 4 meV more in the first or 8 meV in the second, and that gain is counted. One that runs out of steps may have up to 50 meV left. The size correction (after Kumagai and Oba) uses a static permittivity of 10 to 125 by axis.", "Where Nb has a partly filled d or f shell, its levels are less sure, since r²SCAN misplaces such a shell.", "The remaining notes are on the crystal's structure and ground state.", "The gap in r²SCAN is typically 20 to 30% too narrow, by our tests."], "caution": "Some of these results are doubtful; see the notes after them.", "structure": {"cell": {"a": 5.587, "b": 5.423, "c": 7.163}, "sites": [["Mo", "4a", 0.0834, 0.006, 0], ["O", "4a", 0.0083, 0.9309, 0.2479], ["O", "4a", 0.1987, 0.2867, 0.4594], ["O", "4a", 0.2488, 0.271, 0.0362]], "relaxed_in": "r²SCAN", "starting_structure": "a calculated one from the Materials Project"}, "values": {"host_band_gap_eV": 3.08, "stable_charges": null, "transition_levels": [{"charges": "+3/+2", "above_valence_band_eV": 0.9, "below_conduction_band_eV": 2.18}, {"charges": "+2/+1", "above_valence_band_eV": null, "below_conduction_band_eV": null}, {"charges": "+1/-1", "above_valence_band_eV": null, "below_conduction_band_eV": null}], "formation_energy_with_fermi_level_at_valence_band_top_eV": {"+3": -2.05, "+2": -1.15, "+1": null, "0": 2.18, "-1": 2.97}, "formation_energy_with_fermi_level_in_mid_gap_eV": null, "growth_for_these_energies": {"favours_the_defect": "most", "chemical_potentials_from_elements_at_0_K_eV": {"Nb": -7.4, "Mo": -4.98}, "in_equilibrium_with": ["O₂ gas at 1000 K and 1 bar", "solid Nb₁₂MoO₃₃ (structure by analogy)"]}, "unpaired_electrons": {"+3": 2, "+2": 1, "+1": 0, "-1": 0}}, "ground_state": {"method": "r²SCAN", "program": "our DFT code", "energy_above_hull_meV_per_atom": 0, "magnetic_order": "none"}, "notes_on_the_results": {"notes": ["Aligned by the mean electrostatic potential, HSE06's valence-band top lies 0.65 eV below r²SCAN's, and its conduction-band bottom 0.24 eV above r²SCAN's, whose gap is 2.19 eV with the supercell's settings. Unless it is said below, a deep level stays put while those edges move, so its depth changes by that edge's shift.", "The formation energies and levels are from single points in our DFT code with r²SCAN, at the same k-point, on the structures that VASP relaxed: the perfect cell's and the defect's at charges of +3, +2, +1, 0 and −1, and also as the trapped hole distorts it. The elements' energies are our DFT code's too, as the chemical potentials are. The structures, the spins and the orbitals that decide which states count are VASP's. So are r²SCAN's own gap and band edges above.", "At a charge of −1, it has 4 O at 1.82 to 2.01 Å, where Mo had 4 O at 1.73 to 1.91 Å. At a charge of +2, with one unpaired electron and 91% of the atoms' spin on two O, it has 6 O at 1.87 to 2.20 Å, where Mo had 4 O at 1.73 to 1.91 Å, and lies 0.7 Å off the site, and one O atom has moved 1.1 Å off its site, and two O have formed a bond of 1.34 Å. At a charge of +3, with two unpaired electrons and 91% of the atoms' spin on two O, it has 4 O at 1.82 to 1.92 Å, where Mo had 4 O at 1.73 to 1.91 Å (of which 2 O are now 2.36 to 2.98 Å away), and lies 0.9 Å off the site, and 2 O atoms have moved 1.1 to 1.4 Å off their sites, and two O have formed a bond of 1.23 Å.", "Where a closed shell's last filled and first empty orbitals lay close in energy and were at least partly localised, our DFT code relaxed it in r²SCAN both without spin and as a triplet. For the charge of +3, where they lay 0.05 eV apart, the triplet was then relaxed in VASP too, and there it lies 0.73 eV lower than the closed shell, and so takes its place. No state with opposed spins and no net moment was sought.", "The closed shell at a charge of +1 came out unstable beside a stable open one, from whose structure it wasn't started. So a lower form or spin of it may have been missed, and its energy and levels aren't settled. That charge may be the lowest in mid-gap, so the energy there isn't settled.", "These numbers aren't settled, and are only for information. The charges that came out stable are +3, +2 and −1. With the Fermi level at the valence-band top, the formation energy came out at 0.65 eV at a charge of +1. Counted from the valence-band top, the runs put the level (+2/−1) at 1.37 eV. In mid-gap the formation energy came out at 1.44 eV.", "O₂ is taken as no richer than at 1000 K and 1 bar, and all else is at 0 K. With the Fermi level less than 0.68 eV above the valence-band top, or less than 0.10 eV below the conduction-band bottom, its energy is below zero, so it would form until it had pushed the Fermi level back.", "Its structure at a charge of +1 isn't described here, and may differ by bonds that are broken or made. Each charge's spin was chosen at a k-point that splits degenerate levels, and in PBEsol unless another came close there or a triplet was run as above, so a higher one may be the true one. Only the nearest neighbours are listed, so longer bonds may be left out. In such a compound of Mo, HSE06's gap may be too wide as well as too narrow, and the levels' depths err with it. The edges' error also passes into the formation energies of charged states, and of those with a shallow or localised carrier.", "The remaining notes are on the crystal's structure and ground state.", "The crystal's relaxation began in space group Pc with 16 atoms in the primitive cell, and ended within 0.03 Å of the higher symmetry of space group Pna2_1."]}, "run_times": {"this_property": ["Our DFT code, r²SCAN single point (16 atoms, 48 k-points): 7 s on 4 vCPUs (AMD EPYC).", "Our DFT code, HSE06 single point with band energies (16 atoms, 54 k-points, bands at 3 k-points): 83 s on 16 vCPUs (AMD EPYC).", "Our DFT code, r²SCAN single point with band energies (16 atoms, 96 k-points, bands at 4 k-points): 16 s on 4 vCPUs (AMD EPYC).", "Our DFT code, r²SCAN DFPT Γ-point phonons, permittivity and Born charges with their ground state (16 atoms, 72 k-points, further k-points of its own for the field's response): 53 s on 16 vCPUs (AMD EPYC).", "Our DFT code, r²SCAN DFPT Γ-point phonons with their ground state (16 atoms, 280 k-points): 2.0 min on 16 vCPUs (AMD EPYC).", "pydefect, finite-size charge corrections, 29 runs: 2 to 4 s each on 4 vCPUs, summing to 74 s.", "Our DFT code, r²SCAN relaxation of a supercell's atoms, to compare its spins, 2 runs (64 atoms, 1 k-point): 3.9 min (7 steps) and 24 min (spin-polarised, 16 steps) on 4 vCPUs (Intel Xeon).", "Our DFT code, r²SCAN single point, 7 runs (64 atoms, 1 k-point): from 14 s to 66 s (spin-polarised, charged cell) on 4 vCPUs (Intel Xeon), summing to 4.7 min.", "Our DFT code, r²SCAN single point with band energies (16 atoms, 96 k-points, bands at 14 k-points): 21 s on 4 vCPUs (Intel Xeon).", "Its runs, timed or not, include those on the perfect crystal, and any on an element, but not those behind its hull of competing phases."]}}